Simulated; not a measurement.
{"formula": "FeIr3Al4", "space_group": "I4/mmm", "property": "electric field gradients and quadrupole couplings", "method": {"name": "r²SCAN", "program": "dft", "known_error": "These runs use's own PAW data, which differ from the ground state's."}, "notes": ["The gradients are for atoms at rest. Vzz is the tensor's principal value of largest size. A coupling is the size of eQVzz/h, for the isotope's tabulated quadrupole moment Q (Stone, IAEA, INDC(NDS)-0833, 2021). A site's number counts its element's sites in the structure's order.", "Spin–orbit coupling is left out, which can move the gradients at and beside Ir. In our tests it moved some heavy elements' by next to nothing, and Bi's in Bi₂Se₃ by over half.", "The remaining notes are on the crystal's structure and ground state.", "r²SCAN puts the magnetic metals Cr, Fe and Co too low in energy beside many of their compounds, so one that has been made can seem unstable, most of all where that element is among its competing phases."], "caution": "Some of these results are doubtful; see the notes after them.", "structure": {"cell": {"a": 4.18, "c": 11.846}, "sites": [["Fe", "2a", 0, 0, 0], ["Ir", "2b", 0, 0, 0.5], ["Ir", "4e", 0, 0, 0.2483], ["Al", "8g", 0, 0.5, 0.1203]], "relaxed_in": "r²SCAN", "starting_structure": "a guess, made by putting other elements into another crystal's structure, and relaxing or resizing it with learned potentials"}, "values": {"sites": {"Fe": {"Vzz_1e21_V_per_m2": 0.63, "asymmetry": 0.0}, "Ir1": {"Vzz_1e21_V_per_m2": 9.3, "asymmetry": 0.0, "Vzz_axis": "along c", "isotope": "191Ir", "quadrupole_coupling_size_MHz": 184, "highest_NQR_line_MHz": 91.8}, "Ir2": {"Vzz_1e21_V_per_m2": -3.1, "asymmetry": 0.0, "Vzz_axis": "along c", "isotope": "191Ir", "quadrupole_coupling_size_MHz": 61.1, "highest_NQR_line_MHz": 30.5}, "Al": {"Vzz_1e21_V_per_m2": 0.25, "asymmetry": 0.95, "isotope": "27Al", "quadrupole_coupling_size_MHz": 0.893, "highest_NQR_line_MHz": 0.238}}}, "ground_state": {"method": "r²SCAN", "program": "dft", "energy_above_hull_meV_per_atom": 7, "magnetic_order": "none"}, "notes_on_the_results": {"notes": ["At Ir2, a coarser mesh of k-points changes the gradient by 12%.", "By Löwdin's projections in the DFT code, Ir1's d orbitals hold 8.22 electrons, and dxy + dx²−y² − (dxz + dyz)/2 − dz² is +0.01, with z along the axis of Vzz; Ir2's d orbitals hold 8.19 electrons, and dxy + dx²−y² − (dxz + dyz)/2 − dz² is −0.01, with z along the axis of Vzz. These counts move charge from anions to cations, so they compare only between sites with like neighbours, and to about 0.03 electron. A positive imbalance makes Vzz more positive, but uneven p orbitals, which aren't counted, often outweigh it.", "The gradient at Ir1 and Ir2 is less sure than the known error says.", "At Fe and Al, a coarser mesh of k-points may change the gradient by up to a quarter, or by 0.04 × 10²¹ V/m² where it is small.", "Where the asymmetry is near 1, Vzz's sign and axis say little.", "The remaining notes are on the crystal's structure and ground state.", "Learned potentials relaxed some other structures of this formula and put them higher, and DFT didn't calculate them, so one may still be lower."]}, "run_times": {"this_property": ["r²SCAN single point with electric field gradients (8 atoms, 4,000 k-points): 80 s on 4 vCPUs (Intel Xeon).", "r²SCAN single point with electric field gradients on a coarser k-mesh as a check (8 atoms, 1,944 k-points): 22 s on 4 vCPUs (Intel Xeon).", "r²SCAN single point (8 atoms, 864 k-points): 14 s on 4 vCPUs (AMD EPYC).", "Together these used 7.7 vCPU-minutes."]}}